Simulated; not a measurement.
{"formula": "Ba2ZnTeO6", "space_group": "Fm-3m", "property": "thermal expansion", "method": {"name": "the quasi-harmonic approximation to first order (Grüneisen's relation), by finite displacements in r²SCAN", "program": "The DFT code for the forces and stresses, with our own scripts for the phonons and their sums", "known_error": "In our test of r²SCAN on 31 insulators without moments, mostly simple and all bonded in three dimensions, the mean coefficient near 300 K was typically 9% from the measured one, and nine in ten were within 20%."}, "notes": ["The phonons are frozen waves at 2 special wavevectors, in supercells of up to 20 atoms, with the crystal pulled and pushed by up to 0.8%.", "The modes and the stiffness are kept as at 0 K, so above 300 K a real crystal's coefficient usually rises further than these do.", "The full quasi-harmonic approximation, which lets the crystal soften as it swells, tends to overshoot in insulators. Here the full approximation takes each frequency as a straight line in the strain. In our test on seven cubic crystals, a fifth to a third of its rise over the first-order value came from that simplification.", "In our test, a finer set of wavevectors typically moved the Grüneisen parameter of a group of modes by under 0.1, but by up to 0.4, and its mean frequency by up to 6%.", "The listed modes are at the volume of 0 K, and their Grüneisen parameters are for pressure from all sides. A single mode's is less sure than a group's, above all at a low frequency.", "Left out are defects, melting and other changes of phase, and any anharmonicity beyond the modes' shift with strain.", "A mean coefficient is over the directions, and at one temperature unless a range is named. The bulk moduli are Reuss's bound. Those at 0 and 300 K are the static lattice's at those temperatures' volumes, so they have only the softening that comes from swelling. The modes are grouped by frequency, and their Grüneisen parameters are weighted by heat capacity. Those, the thermal pressures and any compliances are at the volume of 0 K with zero-point motion, and the mean coefficient is the thermal pressure over three times the modulus there.", "The values leave out spin–orbit coupling.", "The remaining notes are on the crystal's structure and ground state.", "The gap of an oxide of Zn, Cd, In or tetravalent Sn in r²SCAN is often half the real one."], "caution": "Some of these results are doubtful; see the notes after them.", "values": {"mean_linear_expansion_at_300_K_1e-6_per_K": 13.0, "mean_linear_expansion_by_temperature_1e-6_per_K": {"100 K": 8.0, "200 K": 11.5, "300 K": 13.0, "400 K": 13.8, "500 K": 14.2, "700 K": 14.5, "1000 K": 14.8, "1300 K": null}, "mean_linear_expansion_from_300_to_1000_K_1e-6_per_K": 14.3, "fully_quasi_harmonic_expansion_at_300_K_1e-6_per_K": 14.2, "mean_gruneisen_parameter_at_300_K": 2.01, "mean_frequency_by_third_of_the_modes_cm-1": {"lowest": 117, "middle": 253, "highest": 519}, "gruneisen_parameter_by_third_of_the_modes": {"lowest": 2.8, "middle": 1.7, "highest": 1.2}, "part_of_mean_expansion_by_third_of_the_modes_1e-6_per_K": {"lowest": 7.2, "middle": 3.9, "highest": 1.9}, "thermal_pressure_at_300_K_MPa_per_K": 5.0, "zero_point_swelling_percent_of_volume": 0.77, "volume_at_300_K_Å3_per_atom": 13.73, "density_at_300_K_g_per_cm3": 6.82, "static_bulk_modulus_GPa": 132, "bulk_modulus_at_0_K_GPa": 128, "bulk_modulus_at_300_K_GPa": 124, "heat_capacity_at_constant_pressure_at_300_K_J_per_K_mol_atoms": 21.0, "specific_heat_at_300_K_J_per_g_K": 0.372, "calculated_wavevectors": [{"at": "L", "percent_of_zone": 50.0, "modes_as_cm-1_and_gruneisen_parameter": [[78, 2.3], [78, 2.3], [95, 3.6], [95, 3.6], [103, 3.4], [111, 2.1], [149, 3.1], [149, 3.1], [151, 3.7], [151, 3.7], [167, 2.2], [189, 2.22], [189, 2.22], [190, 1.63], [190, 1.65], [254, 1.08], [301, 1.16], [301, 1.16], [354, 0.6], [354, 0.6], [374, 0.83], [374, 0.83], [425, 0.86], [437, 0.79], [544, 1.78], [544, 1.78], [550, 1.68], [550, 1.68], [674, 1.23], [701, 1.26]]}, {"at": "X", "percent_of_zone": 50.0, "modes_as_cm-1_and_gruneisen_parameter": [[96, 3.9], [96, 3.9], [97, 2.5], [99, 2.1], [99, 2.1], [128, 1.4], [128, 1.4], [135, 4.1], [149, 1.7], [156, 2.5], [177, 3.56], [177, 3.56], [184, 1.84], [219, 1.94], [219, 1.94], [287, 1.17], [287, 1.17], [299, 1.18], [363, 0.83], [363, 0.83], [370, 0.59], [370, 0.59], [431, 0.89], [446, 0.81], [474, 2.12], [591, 1.61], [591, 1.61], [603, 1.54], [648, 1.23], [681, 1.24]]}]}, "measured": ["Measured on Ba2ZnTeO6 (12-layer polytype, R-3m): bulk modulus 108 GPa (powder, synchrotron X-ray diffraction in a diamond anvil cell with neon)."], "structure": {"cell": {"a": 8.148}, "sites": [["Ba", "8c", 0.25, 0.25, 0.25], ["Zn", "4a", 0, 0, 0], ["Te", "4b", 0.5, 0.5, 0.5], ["O", "24e", 0.2617, 0, 0]], "relaxed_in": "r²SCAN", "starting_structure": "a calculated one from the Materials Project"}, "ground_state": {"method": "r²SCAN", "program": "dft", "energy_above_hull_meV_per_atom": 0, "magnetic_order": "none"}, "notes_on_the_results": {"notes": ["The wavevectors were chosen by the learned potentials PET-OMAD and PET-MAD, which give 14.7 and 13.7 × 10⁻⁶/K for the mean coefficient at 300 K, on structures that the potentials relaxed and DFT didn't. In our tests such a set typically missed a denser one's mean coefficient by 1%, and one time in ten by 4%.", "By 1300 K its mean length has changed by over 1.7%, beyond which this first-order theory isn't trusted. At face value, and if the crystal stays solid, its mean coefficient is 14.9 × 10⁻⁶/K at 1300 K, which isn't counted as a result.", "No mode at these wavevectors has a negative Grüneisen parameter.", "In DFT the crystal has no imaginary mode at the wavevectors that were calculated for these numbers, near the volume that zero-point motion gives it. It is stable throughout the zone in the learned potentials PET-OMAD, PET-MAD and PET-OMat, on structures that the potentials relaxed and DFT didn't.", "A separate calculation of its harmonic spectrum, by frozen waves, found no imaginary mode at its own wavevectors."]}, "run_times": {"this_property": ["The learned potential PET-OMAD, relaxation, and quasi-harmonic phonons in supercells (10-atom unit cell): 48 s on 4 vCPUs (AMD EPYC).", "The learned potential PET-MAD, relaxation, and quasi-harmonic phonons in supercells (10-atom unit cell): 76 s on 4 vCPUs (AMD EPYC).", "The learned potential PET-OMat, relaxation, and quasi-harmonic phonons in supercells (10-atom unit cell): 45 s on 4 vCPUs (AMD EPYC).", "r²SCAN single point, 8 runs (10 atoms, 6×6×6 k-mesh): 5 to 7 s each on 4 vCPUs (AMD EPYC), summing to 44 s.", "r²SCAN single point, 16 runs (20 atoms, 96 k-points): 10 to 15 s each on 16 vCPUs (AMD EPYC), summing to 3.4 min.", "Together these used 69 vCPU-minutes."]}}